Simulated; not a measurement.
{"title": "On bare α-Al₂O₃(0001), PCl₃ hands one Cl to one Al atom, while the rest of it bonds to an O atom", "sort": "barrier of a ligand's transfer to an oxide", "process": "A model of a step in thermal atomic layer etching. Materials and reagents are varied systematically, so this pair needn't be a known or workable etch.", "equation": "O* + PCl₃ → O–PCl₂* + Cl*", "notation": "A star marks what is bound to the surface. Each gas is the one written molecule, though some would condense or form dimers, as those of Al and Ga do strongly.", "surface": "bare α-Al₂O₃(0001). The reacting atom is one of the top Al atoms, chosen for its low coordination. It starts with 3 O as neighbours. Only paths that hand the ligand to that atom were searched.", "series": [{"series": "On oxides, PCl₃ hands one Cl to a metal atom, while the rest of it bonds to an O atom", "what_changes": "the surface", "here": "bare α-Al₂O₃(0001)"}, {"series": "On bare α-Al₂O₃(0001), a reagent hands one Cl to one Al atom, while the rest of it bonds to an O atom", "what_changes": "the reagent", "here": "PCl₃"}], "method": {"slab": "The slab was cut from the bulk crystal, with 4 Al–O₃–Al layers, of which the lowest is held. Its back is bare and relaxed. For this record DFT relaxed all but the 35 held atoms of the slab's 140 (Al₅₆O₈₄), in a periodic cell of 12.58 by 12.58 Å at 120° (1.37 nm²) that is 25 Å high.", "dft": "Plane-wave PAW DFT, with a cutoff of 540 eV (around which the plane waves fade out), the Γ point alone, Gaussian smearing of 0.02 eV and a dipole correction. Each gas is one molecule in a box, at the same cutoff. Structures were converged on r²SCAN+rVV10's own forces, to 0.03 eV/Å unless a doubt says otherwise, by our optimiser, in which a learned potential only chooses the next point. Each energy is then a single point with a search for lower electronic states, magnetic ones included. The values in HSE06-D3(BJ), rev-vdW-DF2, RPBE and ωB97M-V are such single points on r²SCAN+rVV10's structures, and not those methods' own minima or saddles. RPBE has no dispersion term, so can put a state that dispersion binds, as it does a large adsorbed molecule, far too high.", "search": "Paths were searched with the potential PET-MAD (PET-MAD-S 1.6, learned from r²SCAN without spin), with D3(BJ) added. From 24 choices of reacting atoms it relaxed 272 poses with the bonds half made, tried to climb from 43 of them to saddles, and drove the bonds from 20 other starts, and found 30 paths, repeats included. The choices were of these sorts: P goes to a bridging O of the same Al atom; P goes to a bridging O that isn't bonded to that Al atom. One of the lowest paths was then tried in DFT. A lower path, or another reaction altogether, may exist. Any barrier between the gas and the path's start wasn't searched for in DFT.", "zero_point_terms": "They are harmonic, from the vibrations of 10 atoms at and around the reacting bonds, with all the others held."}, "known_errors": ["This sort of step hasn't been checked against measurements on surfaces.", "A search with twice the effort and another seed led DFT to a highest saddle or a product over 0.1 eV lower in 8 of 28 repeated cases (by up to 1.19 eV), and to another sort of outcome in 3. On bare oxides alone, it found a lower one in 4 of 7. A finer k-mesh changed 14 cases' energies by 0.003 eV on average (0.4% of their mean size), and by at most 0.01.", "Molecules and crystals passed our check of the changes between like cases, against measured or tabulated enthalpies, which include the vibrations that these energies lack. r²SCAN+rVV10's mean errors, with their shares of the enthalpies' mean size, were 0.17 eV (5%) for 19 sublimations of halides, 0.10 eV (9%) for 13 gaseous dimers and adducts, 0.31 eV (33%) for 9 gas reactions that each exchange two to four F for Cl (half of it from InF₃ alone) and 0.33 eV (35%) for 4 reactions that form gaseous acetylacetonates. In the first two groups its values mostly lie above the enthalpies. On r²SCAN+rVV10's structures the four shares were 4, 8, 50 and 52% in HSE06-D3(BJ); 11, 10, 39 and 46% in rev-vdW-DF2; 43, 42, 41 and 53% in RPBE; 4, 5, 35 and 24% in ωB97M-V.", "Energies are electronic ones, extrapolated to no smearing, with no zero-point, thermal or entropy terms and no spin–orbit coupling. They hold for this slab and coverage, and the slab's size wasn't varied for this case.", "Products in which the halogen has also taken the site of one of the surface's O weren't sought, so the series leave out the few that turned up. "], "doubts": ["Some of these results are doubtful; see the notes after them."], "reacting_bonds": {"site_and_mechanism": "P goes to a bridging O of the same Al atom", "bonds_to_form": ["Cl144–Al139", "P141–O118"], "bonds_to_break": ["P141–Cl144"], "bonds_free_to_break_or_stay": ["O118–Al139"]}, "outcome": "No barrier was found along this path. DFT followed it downhill to the reacted state. It starts 0.26 eV below the reactants apart, with the gas's nearest atom 3.8 Å from one of the surface's.", "values": [{"quantity": "barrier from the path's start to its end", "definition": "No saddle was found, in r²SCAN+rVV10. The other methods didn't test that.", "eV": {"r²SCAN+rVV10": 0.0}}, {"quantity": "reaction energy, with further reactions", "definition": "The energy of the path's end less that of the reactants apart. It's negative where the step releases energy. The product is the minimum in which this path ends, and may not be the lowest. It isn't that of the equation as written, since other bonds have changed too (in the path's end, O125–P141, O132–P141, Al134–Cl143 and Al138–Cl142 formed, and P141–Cl142 and P141–Cl143 parted).", "eV": {"r²SCAN+rVV10": -4.76, "HSE06-D3(BJ)": -4.93, "rev-vdW-DF2": -4.49, "RPBE": -3.67, "ωB97M-V": -4.96}, "agreement": "The slab's 4 methods with dispersion agree on the sign, and span 0.47 eV, or 10% of r²SCAN+rVV10's value. RPBE, without dispersion, has the same sign as r²SCAN+rVV10.", "zero_point_term_to_add_eV": {"r²SCAN+rVV10": 0.03}}, {"quantity": "reaction energy to the lowest product found", "definition": "The same equation's energy, to the lowest product of a separate search over sites and conformers, which a learned potential proposed and DFT relaxed. No path to that product was calculated. This case's series take this value. Its route or site: P goes to a bridging O of the same Al atom. In it O130 is bonded to P141, Al139 and Al111; Al139 is bonded to O118, O126, O130 and Cl142; P141 is bonded to O130, Cl143, Cl144 and Al136; Cl142 is bonded to Al139.", "eV": {"r²SCAN+rVV10": -1.99, "HSE06-D3(BJ)": -2.12, "rev-vdW-DF2": -1.79, "RPBE": -1.03, "ωB97M-V": -1.97}, "agreement": "The slab's 4 methods with dispersion agree on the sign, and span 0.33 eV, or 17% of r²SCAN+rVV10's value. RPBE, without dispersion, has the same sign as r²SCAN+rVV10."}], "states": {"about": "All of these are r²SCAN+rVV10's, unless a key names another method. An atom's number is its place in the cell, and a bonded neighbour is any atom within about 1.3 times the sum of the covalent radii, which at a saddle can be a mere contact. Energies count from the surface before the step, with any arriving gas far away. A slab's gap and edges are those of the whole thin slab at its k-points, surface states and underside included, so they aren't the material's own. Where a molecule has no bound empty level, its LUMO is a state of its box. The dipole is the whole cell's, and is positive where its positive end is on top.", "in_order": [{"state": "the surface before the step", "is": "a minimum", "lengths_Å": {"O118–Al139": 1.69}, "bonded_neighbours_Å": {"O118": "Al139 1.69, Al107 1.80, Al104 1.89", "Al139": "O126 1.69, O130 1.69, O118 1.69"}, "bader_charges_e": {"O118": -1.71, "Al139": 2.55}, "gap_eV": {"r²SCAN+rVV10": 5.37, "HSE06-D3(BJ)": 6.18}, "band_edges_from_the_vacuum_eV": {"r²SCAN+rVV10": {"highest_filled": -6.65, "lowest_empty": -1.28}, "HSE06-D3(BJ)": {"highest_filled": -7.37, "lowest_empty": -1.19}}, "dipole_e_Å": 0.01}, {"state": "the arriving gas", "is": "a molecule of PCl₃", "lengths_Å": {"P141–Cl144": 2.06}, "bonded_neighbours_Å": {"P141": "Cl143 2.06, Cl142 2.06, Cl144 2.06", "Cl144": "P141 2.06"}, "bader_charges_e": {"P141": 1.64, "Cl144": -0.55}, "homo_lumo_gap_eV": {"r²SCAN+rVV10": 5.21, "HSE06-D3(BJ)": 6.04}}, {"state": "the path's start", "is": "no minimum, but the point from which DFT's free relaxation began, as the potential's search placed it", "energy_eV": -0.26, "lengths_Å": {"Cl144–Al139": 3.91, "P141–O118": 3.78, "P141–Cl144": 2.07, "O118–Al139": 1.69}}, {"state": "the path's end", "is": "a minimum", "energy_eV": -4.76, "lengths_Å": {"Cl144–Al139": 2.1, "P141–O118": 1.68, "P141–Cl144": 3.29, "O118–Al139": 1.94}, "bonded_neighbours_Å": {"O118": "P141 1.68, Al139 1.94, Al107 2.01, Al104 2.22", "Al139": "O126 1.71, O130 1.73, O118 1.94, Cl144 2.10", "P141": "O118 1.68, O132 1.68, O125 1.68", "Cl144": "Al139 2.10"}, "bader_charges_e": {"O118": -1.67, "Al139": 2.56, "P141": 2.26, "Cl144": -0.82, "sum over the atoms from the gas": -0.2}, "gap_eV": {"r²SCAN+rVV10": 5.03, "HSE06-D3(BJ)": 5.69}, "dipole_e_Å": -1.1, "other_bonds_since_the_reactants": "O125–P141, O132–P141, Al134–Cl143 and Al138–Cl142 formed, and P141–Cl142 and P141–Cl143 parted"}]}, "structures": {"about": "Positions in Å of the reacting groups and the atoms that hold them, with the vacuum along +z. The minima and saddles are r²SCAN+rVV10's. The slab is periodic in its plane, so two bonded atoms may be printed a cell apart.", "the path's start": "Al104 -1.80 2.08 11.48; Al107 -0.90 4.67 11.76; O118 -2.03 3.57 12.64; O125 -2.97 1.14 12.63; O126 -3.87 5.81 12.63; O130 -4.89 3.08 12.63; O132 -0.40 1.53 12.63; Al134 0.90 2.60 12.77; Al138 -2.70 -0.52 12.77; Al139 -3.60 4.16 12.79; P141 -1.75 3.14 16.38; Cl142 -2.58 1.33 16.86; Cl143 -0.66 3.53 18.08; Cl144 -3.37 4.38 16.69", "the path's end": "Al104 -1.80 2.08 11.01; Al107 -0.88 4.67 11.74; O118 -2.11 3.43 12.74; O125 -2.82 1.12 12.74; O126 -3.87 5.78 12.58; O130 -4.83 3.10 12.57; O132 -0.46 1.67 12.74; Al134 1.07 2.71 13.32; Al138 -2.68 -0.72 13.32; Al139 -3.78 4.24 13.32; P141 -1.80 2.07 13.68; Cl142 -2.64 -0.58 15.42; Cl143 0.94 2.67 15.42; Cl144 -3.68 4.14 15.42"}, "notes_on_the_results": {"doubts": ["By the path's end, O125–P141, O132–P141, Al134–Cl143 and Al138–Cl142 formed, and P141–Cl142 and P141–Cl143 parted too. The equation doesn't show that, and the energies include it."]}, "run_times": ["search for a molecule's low forms with the learned potential OrbMol-v2 (4 atoms): 13 s on 8 vCPUs (Intel Xeon).", "search for the step's paths with the learned potential PET-MAD and D3(BJ) (144 atoms): 7,153 s on 16 vCPUs (AMD EPYC).", "r²SCAN+rVV10 relaxation, with the learned potential PET-MAD choosing the steps, 7 runs (140 to 144 atoms): 45 to 487 s each on 16 vCPUs (AMD EPYC, Intel Xeon).", "r²SCAN+rVV10 single point, with a search for lower electronic states, 9 runs (140 to 144 atoms): 46 to 163 s each on 16 vCPUs (AMD EPYC, Intel Xeon).", "r²SCAN+rVV10 relaxation of a molecule in the DFT code, with the learned potential PET-MAD choosing the steps (4 atoms): 23 s on 8 vCPUs (AMD EPYC).", "r²SCAN+rVV10 single point of a molecule in the DFT code, with a search for lower electronic states (4 atoms): 28 s on 8 vCPUs (AMD EPYC).", "r²SCAN+rVV10 search for saddles and their ends in the DFT code, with the learned potential PET-MAD choosing the steps (144 atoms): 228 s on 16 vCPUs (AMD EPYC).", "search for the lowest product with the learned potential PET-MAD and D3(BJ) (144 atoms): 460 s on 16 vCPUs (AMD EPYC).", "rev-vdW-DF2 single point, with a search for lower electronic states, 3 runs (140 to 144 atoms): 43 to 78 s each on 16 vCPUs (AMD EPYC, Intel Xeon).", "RPBE single point, with a search for lower electronic states, 3 runs (140 to 144 atoms): 37 to 60 s each on 16 vCPUs (Intel Xeon).", "HSE06-D3(BJ) single point, with a search for lower electronic states, 2 runs (144 atoms): 16 to 17 s each on one H100.", "ωB97M-V single point, with a search for lower electronic states, 2 runs (144 atoms): 21 to 30 s each on one H100.", "rev-vdW-DF2 single point of a molecule in the DFT code, with a search for lower electronic states (4 atoms): 19 s on 8 vCPUs (Intel Xeon).", "RPBE single point of a molecule in the DFT code, with a search for lower electronic states (4 atoms): 11 s on 8 vCPUs (Intel Xeon).", "HSE06-D3(BJ) single point of a molecule in the DFT code, with a search for lower electronic states (4 atoms): 16 s on 8 vCPUs (AMD EPYC).", "ωB97M-V single point of a molecule in the DFT code, with a search for lower electronic states (4 atoms): 55 s on 8 vCPUs (Intel Xeon).", "HSE06-D3(BJ) single point, with a search for lower electronic states (140 atoms): 14 s on one H200.", "ωB97M-V single point, with a search for lower electronic states (140 atoms): 20 s on one H200.", "r²SCAN+rVV10 force constants by finite differences in the DFT code, 2 runs (140 to 144 atoms): 247 to 838 s each on 16 vCPUs (AMD EPYC, Intel Xeon).", "r²SCAN+rVV10 force constants by finite differences in the DFT code (4 atoms): 55 s on 8 vCPUs (AMD EPYC)."]}